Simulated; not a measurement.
{"fragment": "Ti(CH3)Cl3", "formula": "TiCH3Cl3", "covered_by": "N(CH3)2*, 5 in the cell, or 3.7 a nm²", "face": "C54-TiSi₂(111)", "about": "Part of a network of reactions for the thermal atomic layer deposition of TiSi2 on itself. The slab was cut from the crystal at rev-vdW-DF2's lattice (a = 4.805, b = 8.267, c = 8.541 Å), and is 6.9 Å thick, with its lowest 42% of atoms held and Si outermost. In rev-vdW-DF2 it had the lowest surface energy of 26 endings of 9 low-index faces that aren't polar, each in its smallest cell, at chemical potentials midway between those of the film's equilibria with its two neighbouring solids. In rev-vdW-DF2's tests of this slab with Cl, CO and an adatom, a finer k-mesh than the energies' moved an energy of adsorption by up to 0.01 eV (1.1%), a wider cell (where the site was the same) by 0.006 eV (0.5%), and more held layers by 0.04 eV (3.5%), where the percentages are of those energies' mean size. The film is taken to be this form of the crystal, though it may grow in another, or be amorphous.", "method": "Plane-wave PAW DFT in our DFT code. rev-vdW-DF2 made the structures and vibrations, from starts that learned potentials proposed, and r²SCAN+rVV10, optB88-vdW and RPBE are single points on those structures. optB88-vdW is close kin to rev-vdW-DF2, so their agreement shows little. RPBE has no dispersion, so it binds large fragments too weakly, to the slab and to each other. A star marks what is adsorbed. Energies are electronic, with no zero-point energy unless they say so. PET-MAD ran with D3 dispersion. The slab is Ti24Si48, with its lowest 30 atoms held, in a cell of 1.36 nm² by 27.5 Å, with a dipole correction. Its k-mesh is 2×2 shifted for structures and 3×3 for energies, which are extrapolated from a Gaussian smearing of 0.2 eV. Each energy had a search for lower electronic states. rev-vdW-DF2's also tested for a magnet, and the other methods have spin only where it found one. In a bond or a structure the slab's atoms are marked (s) and the layer's (l), and z is from the slab's highest atom under the layer alone. Atoms count as bonded within 1.22 times the sum of their covalent radii plus 0.1 Å, and hollows of different stacking aren't told apart. Wavenumbers are with the slab held still, so by the reduced mass the stretch of a bond to one of its atoms is too low, by up to about half where that atom is much the lighter. The layer is held still too, so the stretch of a heavy atom's bond to one of its light atoms can be several times too low. The layer's copies are spectators, and whatever the equation names is added to them. Every structure has that same count, which stay whole on the slab but are arranged anew, and its energy is taken against the layer alone, as its own search arranged it, which needn't be the lowest way. What is added can squeeze the spectators into the rest of a small cell, which can cost more than on a wide face at this coverage. Only a metal atom that is added, bare or in a complex, may bond to spectators, and not if one of its ligands is their like. Any other bond to one counts as another species, and so as another step. Whether such a layer would form, or last at a process's temperature, isn't tested here.", "the_layer_alone_in_rev-vdW-DF2": {"copies_by_their_bonds": {"N to 1 Si and 1 Ti": 3, "N to 1 Si": 2}}, "known_errors": ["Against 9 binding energies of H, O and small molecules on Ru, Rh and Ir, derived from measurements, the mean absolute error was 0.33 eV (29% of the mean size) in rev-vdW-DF2, 0.49 (43%) in r²SCAN+rVV10, 0.33 (29%) in optB88-vdW and 0.29 (25%) in RPBE. In rev-vdW-DF2, all of them were too strong. RPBE's error is mostly that of NH₃ and two alkanes, which it binds too weakly or not at all. In rev-vdW-DF2, 7 differences between them of over 0.2 eV (0.61 on average) were 25% off, and 100% had the right sign. So rev-vdW-DF2 missed our pass mark (0.2 eV and 25%, with differences under 50% off and 85% right in sign). Trends between faces are barely tested. No measured case had a halogen, a precursor or a large ligand, or was on Mo or a compound.", "In all 26 whole reactions that were checked against tabulated enthalpies (of metal halides, carbonyls and RuO₄), all four methods put the way from the gaseous precursor to the film too far uphill, by a mean 1.6 to 1.9 eV a molecule (47% to 57% of the mean size). Their spread doesn't show this error, and how it's shared among the steps is unknown.", "That check is of clean faces. Among spectators only two values were checked, water's binding among O on Ru and CO's barrier to burning among O on Rh (with 0.44 of a layer, against the measured 0.5), and the mean absolute error was 0.18 eV (20% of the mean size) in rev-vdW-DF2, 0.33 (37%) in r²SCAN+rVV10, 0.18 (21%) in optB88-vdW and 0.27 (30%) in RPBE. These are too few for a pass.", "A lower arrangement may exist. A fragment that is no step's reactant has seldom had such a start.", "Of 161 random states and tops on covered faces, a search twice as long from another seed found one lower by over 0.1 eV for 29 (18%), by 1.12 eV at most, and only a higher one for 25. It found one for 1 of the 2 that had none.", "In 14 random cases with no spin in the narrower cells, VASP's r²SCAN+rVV10 gave the saddles' heights over their two ends within 0.008 eV of this program's on average (1.0% of their mean size), and 0.04 eV at worst."], "search": "The learned potential PET-MAD relaxed 56 starts, and then 48 changes to the lowest. The starts brought the free molecule down onto the layer or into a hole in it, or took its poses from the clean face, so a lower form may lie behind a barrier. Some were set aside, as one of the slab's atoms left its site (3 starts); it broke up (1 start). Another learned potential relaxed the lowest again. DFT relaxed 5 of the proposed structures.", "reaction": "Ti(CH3)Cl3(g) → Ti(CH3)Cl3*", "its_energy_eV": {"covered": {"rev-vdW-DF2": -0.55, "r²SCAN+rVV10": -0.59, "optB88-vdW": -0.74, "RPBE": 0.06, "range": "0.80 eV, 165% of their mean size (0.19 eV without RPBE)", "signs": "differ, but only by RPBE's"}, "clean": {"rev-vdW-DF2": -1.11, "r²SCAN+rVV10": -1.08, "optB88-vdW": -1.14, "RPBE": 0.09}}, "rise_from_the_clean_face_eV": {"rev-vdW-DF2": 0.56, "r²SCAN+rVV10": 0.49, "optB88-vdW": 0.41, "RPBE": -0.03, "range": "0.59 eV, 158% of their mean size (0.15 eV without RPBE)", "signs": "too near zero to tell"}, "entrance": {"about": "A rough estimate of what it costs to get through the layer. PET-MAD pressed the molecule through the layer onto the slab and lifted it off in several ways, and DFT relaxed only the highest point of the lowest one or two, with the height of its centre held and springs that keep its bonds from stretching far, which can raise it. A point whose layer then moved by over 0.8 Å is passed over, so the easiest way in may be lower. It lay 2.9 Å from the slab. That is no saddle, it includes any rearranging of the layer, and the factor has no entropy. The layer moved by up to 0.6 Å in that relaxation, so a point further in may lie higher.", "above_the_free_molecule_eV": {"rev-vdW-DF2": 0.24, "r²SCAN+rVV10": 0.15, "optB88-vdW": 0.03, "RPBE": 1.89, "range": "1.86 eV, 322% of their mean size (0.21 eV without RPBE)", "signs": "too near zero to tell"}, "°C": [200, 300, 400], "log10_Boltzmann_factor": {"rev-vdW-DF2": [-2.6, -2.2, -1.8], "r²SCAN+rVV10": [-1.6, -1.3, -1.1], "optB88-vdW": [-0.3, -0.2, -0.2], "RPBE": [-20.1, -16.6, -14.1], "range": [19.8, 16.4, 13.9], "range_without_RPBE": [2.3, 2.0, 1.6]}}, "in_rev-vdW-DF2": {"bonded": "it lies clear of the slab", "bonded_on_the_clean_face": "Ti to 3 Si and 1 Ti; C to 1 Si; Cl to 1 Si", "bonds_to_the_slab_Å": "none, and the nearest contact is 3.92 Å", "own_bonds_Å": {"Ti1–C2": 2.05, "C2–H3": 1.1, "C2–H4": 1.1, "C2–H5": 1.1, "Ti1–Cl6": 2.23, "Ti1–Cl7": 2.22, "Ti1–Cl8": 2.23}, "bader_charge_e": -0.3, "bader_charges_e": {"Ti1": 1.83, "C2": -0.42, "H3": 0.02, "H4": 0.02, "H5": 0.02, "Cl6": -0.59, "Cl7": -0.58, "Cl8": -0.58}, "work_function_eV": {"the_layer_alone": 3.29, "with_it": 3.99}, "moment_of_the_cell_μB": 0.32, "wavenumbers_cm-1": "19 26 33 41 41 54 95 107 119 138 144 152 330 406 409 495 497 536 1097 1359 1360 2919 3012 3013", "to_the_nearest_spectators_Å": ["Cl7–H(l) 2.96", "Ti1–H(l) 3.05", "Cl6–H(l) 3.31"], "structure_Å": "Ti1 0.00 0.00 5.08; C2 -0.72 0.54 6.93; H3 -0.09 0.07 7.71; H4 -1.76 0.19 7.03; H5 -0.68 1.63 7.03; Cl6 -0.15 -2.22 4.99; Cl7 -1.33 1.00 3.61; Cl8 2.09 0.77 4.99; H(l) -3.49 -0.74 2.59; H(l) 0.88 -1.28 2.45; H(l) -0.65 -3.83 2.14"}, "notes": ["Ti(CH3)Cl3* is bound differently on the clean face (Ti to 3 Si and 1 Ti; C to 1 Si; Cl to 1 Si), so the two faces' values are of unlike states."], "doubts": ["Some of these results are doubtful; see the notes after them."], "notes_on_the_results": {"doubts": ["In rev-vdW-DF2 1 of 5 starts of Ti(CH3)Cl3* on the clean face didn't stay as they were. The lowest of those became TiCl3* + CH3*, 0.35 eV below the given state, which may be short-lived."]}, "run_times": ["a search for a fragment's layers with the learned potential PET-MAD (180 atoms): 5,243 s on 16 vCPUs (AMD EPYC).", "anneals by molecular dynamics, and relaxations with a learned potential, and not DFT (117 atoms): 127 s on one shared H100.", "relaxations with a learned potential, and not DFT, 2 runs (117 to 125 atoms): 2 s each on one shared H100.", "rev-vdW-DF2 relaxation of a slab in our DFT code, 9 runs (117 to 125 atoms): 136 to 758 s each on 16 vCPUs (AMD EPYC, Intel Xeon).", "rev-vdW-DF2 single point on a slab in our DFT code, with a search for lower electronic states, 4 runs (117 atoms): 24 to 427 s each on 16 vCPUs (AMD EPYC, Intel Xeon).", "a search for a fragment's poses with the learned potential PET-MAD (80 atoms): 758 s on 16 vCPUs (AMD EPYC).", "a search for a fragment's poses among spectators with the learned potential PET-MAD (125 atoms): 1,981 s on 16 vCPUs (Intel Xeon).", "r²SCAN+rVV10 single point on a slab in our DFT code, with a search for lower electronic states, 2 runs (117 atoms): 179 to 289 s each on 16 vCPUs (AMD EPYC, Intel Xeon).", "optB88-vdW single point on a slab in our DFT code, with a search for lower electronic states, 2 runs (117 atoms): 63 to 151 s each on 16 vCPUs (AMD EPYC, Intel Xeon).", "RPBE single point on a slab in our DFT code, with a search for lower electronic states, 2 runs (117 atoms): 45 to 59 s each on 16 vCPUs (AMD EPYC, Intel Xeon).", "rev-vdW-DF2 single point on a slab in our DFT code, with a search for lower electronic states, 2 runs (125 atoms): 141 to 185 s each on 32 vCPUs (AMD EPYC).", "rev-vdW-DF2 force constants of an adsorbate by finite differences in our DFT code, 2 runs (125 atoms): 533 to 848 s each on 16 vCPUs (AMD EPYC, Intel Xeon).", "r²SCAN+rVV10 single point on a slab in our DFT code, with a search for lower electronic states, 2 runs (125 atoms): 369 to 437 s each on 32 vCPUs (AMD EPYC, Intel Xeon).", "optB88-vdW single point on a slab in our DFT code, with a search for lower electronic states, 2 runs (125 atoms): 153 to 216 s each on 32 vCPUs (AMD EPYC, Intel Xeon).", "RPBE single point on a slab in our DFT code, with a search for lower electronic states, 2 runs (125 atoms): 364 to 389 s each on 32 vCPUs (Intel Xeon).", "rev-vdW-DF2 relaxation with a molecule's height held in our DFT code, with the learned potential PET-MAD choosing the steps, 2 runs (125 atoms): 257 to 500 s each on 16 vCPUs (Intel Xeon)."]}